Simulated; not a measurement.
{"formula": "HfTi2N4", "space_group": "Cmcm", "property": "Seebeck coefficient against doping and temperature", "of": {"carriers": "holes"}, "method": {"name": "Boltzmann equation at a constant relaxation time, on HSE06's bands with spin–orbit coupling, as our own script fitted them to its levels and r²SCAN's", "program": "The DFT code and BoltzTraP2 26.3.1", "known_error": "In our tests on five undoped semimetals at 300 K, it had the wrong sign in two, and missed the measured coefficients by 8 to 79 μV/K, while it gave another, Fe₂VAl, a false gap of about 1 eV. In later tests with the DFT code on ScAs and WSi₂, whose bands overlap by over 1 eV, it had the right signs, and missed their small coefficients by up to 7 μV/K. Our only test on a doped crystal whose bands overlap by over 0.1 eV in r²SCAN was Cu₃SbSe₄, which is really a semiconductor, and there it missed measured coefficients by up to 370 μV/K. Our checks add no k-points between the lines that a note describes, so a value can occasionally be off by several times what they show, above all where many bands cross near an edge, as in a supercell."}, "notes": ["Each mass is that of one parabolic band with as many holes and the same conductivity or Seebeck coefficient. Those are of the holes alone, and count the undoped crystal's own among them.", "The values without an axis are for grains of all orientations side by side.", "While one sign of carrier conducts, the coefficient depends on how the relaxation time changes with energy, and not on its length. The second set of values has scattering in proportion to the density of states, which in doped crystals missed measurements by more, nearly always falling short, and sometimes had the wrong sign. Among undoped semimetals it had the measured sign in CoSi, NbP, NbAs, TaAs and ScAs, but on r²SCAN's bands not in Fe₂VAl.", "Doping only moves the Fermi level in the static crystal's bands, which is crude at 10²¹ per cm³. Phonon drag and polarons are left out, and whether the crystal can be so doped or so heated isn't calculated."], "caution": "Some of these results are doubtful; see the notes after them.", "structure": {"cell": {"a": 2.963, "b": 9.745, "c": 9.97}, "sites": [["Hf", "4c", 0, 0.1157, 0.25], ["Ti", "8f", 0, 0.3684, 0.0707], ["N", "4a", 0, 0, 0], ["N", "4c", 0, 0.4595, 0.25], ["N", "8f", 0, 0.2688, 0.6186]], "relaxed_in": "r²SCAN", "starting_structure": "a calculated one from the Alexandria database"}, "values": {"net_doping_per_cm3": [1e+18, 1e+19, 1e+20, 1e+21], "seebeck_coefficient_microvolt_per_K": {"300 K": [-10, -7, 20, 29], "600 K": [-12, -8, 27, 60], "900 K": [-11, -8, 23, 85]}, "seebeck_coefficient_with_scattering_by_density_of_states_microvolt_per_K": {"300 K": [-40, -37, 1, 5], "600 K": [-54, -51, -25, 17], "900 K": [-56, -55, -40, 25]}, "seebeck_coefficient_by_axis_microvolt_per_K": {"a": {"300 K": [-65, -64, -49, 42], "600 K": [-88, -86, -64, 87], "900 K": [-93, -91, -69, 117]}, "b": {"300 K": [-13, -9, 25, 38], "600 K": [-19, -15, 28, 81], "900 K": [-18, -14, 26, 114]}, "c": {"300 K": [27, 29, 45, 22], "600 K": [45, 47, 69, 43], "900 K": [54, 56, 75, 62]}}, "conductivity_over_relaxation_time_1e18_per_ohm_m_s": {"300 K": [7.3, 7.2, 7.4, 32], "600 K": [9.4, 9.3, 9.5, 31], "900 K": [12, 12, 12, 31]}, "conductivity_over_relaxation_time_by_axis_1e18_per_ohm_m_s": {"a": {"300 K": [7.1, 6.9, 5.0, 17], "600 K": [9.5, 9.2, 7.5, 18], "900 K": [13, 13, 11, 19]}, "b": {"300 K": [3.7, 3.7, 3.9, 20], "600 K": [5.1, 5.1, 5.2, 20], "900 K": [7.1, 7.1, 7.1, 22]}, "c": {"300 K": [11, 11, 13, 59], "600 K": [14, 14, 16, 56], "900 K": [17, 17, 19, 53]}}, "undoped_seebeck_coefficient_microvolt_per_K": {"300 K": -10, "600 K": -12, "900 K": -12}, "undoped_seebeck_coefficient_with_scattering_by_density_of_states_microvolt_per_K": {"300 K": -40, "600 K": -54, "900 K": -57}, "undoped_seebeck_coefficient_by_axis_microvolt_per_K": {"a": {"300 K": -65, "600 K": -88, "900 K": -93}, "b": {"300 K": -13, "600 K": -19, "900 K": -18}, "c": {"300 K": 27, "600 K": 44, "900 K": 53}}, "undoped_conductivity_over_relaxation_time_1e18_per_ohm_m_s": {"300 K": 7.3, "600 K": 9.4, "900 K": 12}, "undoped_conductivity_over_relaxation_time_by_axis_1e18_per_ohm_m_s": {"a": {"300 K": 7.1, "600 K": 9.5, "900 K": 13}, "b": {"300 K": 3.7, "600 K": 5.2, "900 K": 7.1}, "c": {"300 K": 11, "600 K": 14, "900 K": 17}}, "undoped_carriers_of_each_sign_per_cm3": {"300 K": 7e+19, "600 K": 9.7e+19, "900 K": 1.3e+20}, "fermi_level_below_the_valence_band_top_eV": {"300 K": [0.08, 0.08, 0.12, 0.39], "600 K": [0.07, 0.07, 0.11, 0.38], "900 K": [0.06, 0.06, 0.1, 0.36]}, "conductivity_mass_in_electron_masses": {"300 K": [0.66, 0.66, 0.7, 0.89], "600 K": [0.72, 0.72, 0.74, 0.9], "900 K": [0.77, 0.77, 0.79, 0.91]}, "seebeck_mass_in_electron_masses": {"300 K": [0.75, 0.76, 0.8, 0.95], "600 K": [0.82, 0.82, 0.84, 1.0], "900 K": [0.88, 0.88, 0.89, 1.1]}, "highest_power_factor_over_relaxation_time_1e10_W_per_m_K2_s": {"300 K": 3.2, "600 K": 11, "900 K": 23}, "doping_at_that_power_factor_per_cm3": {"300 K": 4e+20, "600 K": 1e+21, "900 K": 1e+21}, "seebeck_coefficient_at_that_power_factor_microvolt_per_K": {"300 K": 45, "600 K": 60, "900 K": 85}, "overlap_of_these_bands_eV": 0.16}, "ground_state": {"method": "r²SCAN", "program": "dft", "energy_above_hull_meV_per_atom": 27, "magnetic_order": "none"}, "notes_on_the_results": {"notes": ["The bands are r²SCAN's, corrected by a fit to HSE06's own levels at 53 k-points. Near the edges the fit misses a point that is left out of it by about 17 meV, on average.", "The bands have an overlap of 0.16 eV, against an overlap of 0.43 eV in r²SCAN with spin–orbit coupling. A narrow gap or an overlap can change much with the method, and these results with it. HSE06 was made self-consistent on a thin k-mesh, which can widen a narrow gap by about 0.05 eV.", "Within 0.3 eV of their top, the valence bands have maxima at Γ (one valley).", "The sums count the calculated bands' states within 1.2 eV of the band edges, with BoltzTraP2's limit on the Fermi function's argument (fd._FD_XMAX) set to 60. For the second set, our script finds the mean squared velocity at each energy in bins of 0.005 meV, on up to eight randomly shifted k-meshes.", "BoltzTraP2 interpolated the bands from 944 k-points that symmetry leaves distinct, and misses further points near the edges by about 1 meV. The crystal's lattice planes lie up to 10.0 Å apart, so each k-point near a band edge was put on a line of 12 across the zone, at right angles to those planes. As a check, the sums were repeated with lines of half as many, and with a Fourier series that is smoother from one line to the next, and on a coarser mesh of the interpolated bands, each time with other random shifts. That changes the given tables of Seebeck coefficients and conductivities by 2% or less, with a coefficient's size taken as at least 86 μV/K and at most 500.", "If the real crystal has a gap, even HSE06 may leave it too narrow or closed, since the structure was relaxed without one, which can move the bonds that set it.", "The undoped crystal's own electrons and holes change the coefficient by 10 μV/K or more up to 10²⁰ per cm³ at 300 K, up to 10²⁰ at 600 K and up to 10²⁰ at 900 K, and the second set's often at heavier doping and lower temperature too. Those values, of which some even have their sign reversed, hang on the overlap, and on giving electrons and holes the same relaxation time.", "The undoped values hang on the overlap, and the coefficient above all on the assumption that electrons and holes have the same relaxation time.", "The highest power factor is sought among the dopings of 10¹⁷ to 10²¹ per cm³ that give the coefficient the carriers' own sign, and leave the Fermi level within 0.5 eV of the overlap. At 600 and 900 K it is still rising at one of those limits. At 300, 600 and 900 K its coefficient is under 100 μV/K in size, so the carriers' own conduction of heat would leave a poor thermoelectric.", "The remaining notes are on the crystal's structure and ground state.", "The ground state's bands, in r²SCAN, touch or overlap only slightly, and that functional can close a real gap."]}, "run_times": {"this_property": ["r²SCAN+SOC single point with band energies, 11 runs (14 atoms, 450 k-points): from 28 s (bands at 8 k-points) to 62 s (bands at 73 k-points) on 16 vCPUs, summing to 6.9 min.", "Gaussian-process model of a hybrid's correction to the bands, 4 runs: 1 to 2 s each on 4 vCPUs (AMD EPYC), summing to 5 s.", "HSE06+SOC single point with band energies, 3 runs (14 atoms, 24 k-points, light settings): from 60 s to 65 s (both of those: bands at 12 k-points) on 16 vCPUs (AMD EPYC), summing to 3.1 min.", "r²SCAN+SOC single point with band energies, 5 runs (14 atoms, 450 k-points): from 75 s (bands at 104 k-points) to 2.0 min (bands at 105 k-points) on 16 vCPUs (Intel Xeon), summing to 8.0 min.", "BoltzTraP2, band interpolation and Boltzmann transport, 4 runs (14 atoms, 7 bands): from 31 s to 70 s (both of those: 944 irreducible k-points) on 4 vCPUs (AMD EPYC), summing to 3.5 min.", "BoltzTraP2, band interpolation and search for valleys (14 atoms, 7 bands, 427 irreducible k-points): 18 s on 4 vCPUs (AMD EPYC).", "Together these used 5.0 vCPU-hours."]}}